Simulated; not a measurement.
{"formula": "YMnO3", "space_group": "P6_3/mmc", "property": "electric field gradients and quadrupole couplings", "method": {"name": "r²SCAN+U (U = 1.7 eV on Mn)", "program": "dft", "known_error": "In our tests on 74 crystals, none a known magnet or with a U, 83 quadrupole couplings lay typically 10% from the measured ones, but small ones can be far off, and in four salts with nearly degenerate d orbitals Fe's Mössbauer splittings were mostly 1.6 to 3 times too large."}, "notes": ["The gradients are for atoms at rest. Vzz is the tensor's principal value of largest size. A coupling is the size of eQVzz/h, for the isotope's tabulated quadrupole moment Q (Stone, IAEA, INDC(NDS)-0833, 2021). A site's number counts its element's sites in the structure's order.", "The gradients are those of the magnetic state, whose order, uneven filling of the orbitals or slight distortion can give a site a gradient or an asymmetry that the structure's symmetry forbids. Where it makes a site's atoms differ, the largest is given. An NQR line leaves out the hyperfine field of that order, which would split it.", "The remaining notes are on the crystal's structure and ground state.", "A real form can lie above another if it is made at high pressure or temperature. DFT can also misrank two forms, as r²SCAN puts rutile above anatase, and hcp Co above bcc.", "In our tests on oxides, the gap in r²SCAN with a U missed measured ones by 0.5 eV on average, and was about as often too wide as too narrow.", "r²SCAN+U can choose the wrong magnetic order, or give one to a crystal that really has none."], "caution": "The crystal's structure or ground state is in some doubt; see the notes after the results.", "values": {"sites": {"Y": {"Vzz_1e21_V_per_m2": 11.5, "asymmetry": 0.0}, "Mn": {"Vzz_1e21_V_per_m2": -0.73, "asymmetry": 0.12, "Vzz_axis": "along c (towards a neighbouring O)", "isotope": "55Mn", "quadrupole_coupling_size_MHz": 5.86, "highest_NQR_line_MHz": 1.75}, "O1": {"Vzz_1e21_V_per_m2": -6.9, "asymmetry": 0.05, "isotope": "17O", "quadrupole_coupling_size_MHz": 4.27, "highest_NQR_line_MHz": 1.28}, "O2": {"Vzz_1e21_V_per_m2": 4.28, "asymmetry": 0.02, "isotope": "17O", "quadrupole_coupling_size_MHz": 2.65, "highest_NQR_line_MHz": 0.795}}}, "structure": {"cell": {"a": 3.582, "c": 11.252}, "sites": [["Y", "2a", 0, 0, 0], ["Mn", "2c", "1/3", "2/3", 0.25], ["O", "2b", 0, 0, 0.25], ["O", "4f", "1/3", "2/3", 0.0846]], "relaxed_in": "r²SCAN+U (U = 1.7 eV on Mn)", "starting_structure": "a calculated one from the Materials Project"}, "ground_state": {"method": "r²SCAN+U", "program": "dft", "energy_above_hull_meV_per_atom": 22, "magnetic_order": "antiferromagnetic"}, "notes_on_the_results": {"notes": ["By Löwdin's projections, Mn's d orbitals hold 5.05 electrons, and dxy + dx²−y² − (dxz + dyz)/2 − dz² is +0.37, with z along the axis of Vzz. These counts move charge from anions to cations, so they compare only between sites with like neighbours, and to about 0.03 electron. A positive imbalance makes Vzz more positive, but uneven p orbitals, which aren't counted, often outweigh it.", "The remaining notes are on the crystal's structure and ground state.", "The crystal lies 22 meV per atom above another structure of this formula, a measured one (COD 2011820) in space group P6_3cm.", "In its magnetic order, a distortion strains the crystal by up to 0.3%, which is averaged out in the structure that is given.", "The electrons with a U may settle in several states, and this is the lowest that a search found in this cell."]}, "run_times": {"this_property": ["r²SCAN+U single point with electric field gradients (20 atoms, 490 k-points, spin-polarised): 47 s on 16 vCPUs (AMD EPYC).", "r²SCAN+U single point (20 atoms, 490 k-points, spin-polarised): 62 s on 16 vCPUs (AMD EPYC).", "Together these used 29 vCPU-minutes."]}}